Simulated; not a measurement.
{"formula": "ZrNiPt", "space_group": "Cmcm", "property": "relaxed structure and formation energy", "method": {"name": "r²SCAN", "program": "dft", "known_error": "On alloys and other crystals with few anions or none in our tests, it missed measured formation enthalpies by 0.05 eV per atom and volumes by 1.5% on average. Its competing phases and elements may have used any of our builds. Put on one zero, their energies agreed within 0.13 meV per atom in nine of ten, but about one magnetic run in fifty ended in another state."}, "notes": ["A learned potential took the relaxation's first steps, and DFT finished it. No distortion of lower symmetry was looked for, except any that an order of spins or orbitals brings, so the crystal may be unstable against one.", "The values with spin–orbit coupling rest on a further run, with no atom moved. All the others leave it out.", "The hull is built from a list of measured and predicted phases of these elements, in the same method. Most of those were relaxed by a learned potential and then loosely by DFT, which in a few left the potential's cell as it was.", "In our tests the cohesive energies of 22 transition metals missed by 0.4 eV per atom on average, and a compound carries its elements' errors in proportion.", "The states at the Fermi level are averaged over about 0.1 eV.", "The formation energy is relative to ω-Zr (lower in r²SCAN than its usual form), ferromagnetic fcc Ni and fcc Pt.", "Our list of phases has no other structure of this formula, so none was compared."], "structure": {"cell": {"a": 4.039, "b": 8.665, "c": 5.369}, "sites": [["Zr", "4c", 0, 0.3084, 0.25], ["Ni", "4c", 0, 0.6099, 0.25], ["Pt", "4a", 0, 0, 0]], "relaxed_in": "r²SCAN", "before_relaxation": {"source": "a calculated one from the Alexandria database", "space_group": "Cmcm", "cell": {"a": 4.083, "b": 8.737, "c": 5.404}, "sites": [["Zr", "4c", 0, 0.3084, 0.25], ["Ni", "4c", 0, 0.6109, 0.25], ["Pt", "4a", 0, 0, 0]]}}, "values": {"formation_energy_eV_per_atom": -0.814, "energy_above_hull_meV_per_atom": 61, "cohesive_energy_eV_per_atom": 6.15, "band_gap_eV": 0.0, "states_at_fermi_level_per_eV_per_atom": 0.66, "unenhanced_sommerfeld_coefficient_mJ_per_K2_per_mol_of_atoms": 1.56, "density_g_per_cm3": 12.19, "volume_Å3_per_atom": 15.66, "magnetic_order": "none", "formation_energy_with_spin_orbit_eV_per_atom": -0.809, "band_gap_with_spin_orbit_eV": 0.0, "states_at_fermi_level_with_spin_orbit_per_eV_per_atom": 0.67, "dimensions_of_bonding": 3, "is_polar": false, "nearest_neighbours_Å": {"Ni–Pt": 2.61, "Zr–Ni": 2.61}, "neighbours": {"Zr": "5 Ni (1 at 2.61, 2 at 2.65 and 2 at 2.78 Å), 6 Pt (4 at 2.94 and 2 at 2.99 Å) and 4 Zr at 3.51 Å", "Ni": "4 Pt at 2.61 Å and 5 Zr (1 at 2.61, 2 at 2.65 and 2 at 2.78 Å)", "Pt": "4 Ni at 2.61 Å, 2 Pt at 2.68 Å and 6 Zr (4 at 2.94 and 2 at 2.99 Å)"}, "shortest_distances_of_other_pairs_Å": {"Ni–Ni": 3.29}, "lowest_mixture_of_other_formulas": [{"formula": "ZrNi2Pt", "space_group": "Cmcm", "share_of_atoms": 0.667, "formation_energy_eV_per_atom": -0.709, "structure_is_by_analogy": true}, {"formula": "ZrPt", "space_group": "Cmcm", "share_of_atoms": 0.333, "formation_energy_eV_per_atom": -1.207, "structure_is_from": "the Materials Project"}], "energy_above_that_mixture_meV_per_atom": 61}, "notes_on_the_results": {"notes": ["No lower state came from starting with parallel or opposed spins."]}, "run_times": {"relaxation_and_ground_state": ["The learned potential PET-OMat, first guess at the structure, which DFT may not use (6 atoms): 12 s on 4 vCPUs (AMD EPYC).", "r²SCAN single point, 10 runs: from 8 s (6 atoms, 320 k-points, light settings) to 28 s (12 atoms, 160 k-points, spin-polarised, light settings) on 4 vCPUs (AMD EPYC), summing to 2.6 min.", "r²SCAN single point, 2 runs (12 atoms, 192 k-points, spin-polarised, light settings): 12 to 13 s each on 16 vCPUs (AMD EPYC).", "r²SCAN relaxation, 2 runs (6 atoms): 8 s (480 k-points, 5 steps) and 11 s (960 k-points, 4 steps) on 16 vCPUs (AMD EPYC).", "r²SCAN single point with band energies (6 atoms, 480 k-points, bands at 396 k-points): 9 s on 16 vCPUs (AMD EPYC).", "r²SCAN single point with density of states (6 atoms, 300 k-points, 2,400-point k-mesh for the density of states): 23 s on 4 vCPUs (AMD EPYC).", "r²SCAN+SOC single point with density of states (6 atoms, 300 k-points, 2,400-point k-mesh for the density of states): 23 s on 16 vCPUs (AMD EPYC).", "Together these used 33 vCPU-minutes."]}}